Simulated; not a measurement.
{"material": "Ag(001) on TiSi₂(001) (C49 structure)", "family": "metal films on silicides and a germanide", "design": {"metal": "Ag(001)", "substrate": "C49-TiSi2(001)"}, "interface": "Ag(001) on TiSi₂(001) (C49 structure)", "metal_structure": "fcc", "model": "A clean film on a clean face, at 0 K. It is strained to a common cell with at least six of its atoms to a layer, and never to a smaller one or a multiple of that, even where the two lattices match, so it usually meets the face at many different sites. The work of adhesion is the work to part them, or twice the metal's surface energy if that is less. The contact angle follows from it by the Young–Dupré equation.", "method": "r²SCAN+rVV10 with PAW at 450 eV, in the DFT code. The learned potential PET-MAD searched for the face's reconstruction and the film's placing, and DFT relaxed the lowest that it found, with the ceramic's lower half held and the film's outer layers rigid. There is no dipole correction. Each material's crystal and surface energy, and an insulator's band edges, were calculated once beforehand, and aren't among this design's timed runs.", "check_against_measurements": {"summary": "No measurement of wetting was found for these crystals, so the values are unchecked. On insulating oxides and halides, the same method's changes were 0.73 J/m² off, against 0.84 for predicting none.", "properties": {}}, "caution": "Some of these results are doubtful; see the notes after them.", "work_of_adhesion_J_per_m2": 2.18, "work_to_part_J_per_m2": 2.18, "work_to_part_before_sides_relax_J_per_m2": 2.31, "work_to_part_by_PET_MAD_J_per_m2": 1.82, "given_back_as_sides_relax_J_per_m2": {"film": 0.09, "ceramic": 0.03}, "contact_angle_degrees": 47, "metal_surface_energy_J_per_m2": 1.29, "ceramic_surface_energy_mean_of_both_faces_J_per_m2": 1.88, "first_layer_above_highest_ceramic_atom_angstrom": 2.0, "first_layer_to_nearest_ceramic_atom": {"Ag–Ti": {"least_angstrom": 2.81, "mean_angstrom": 3.09, "film_atoms": 12, "film_atoms_near_the_least": 8, "near_means_within_angstrom": 0.35}, "Ag–Si": {"least_angstrom": 2.53, "mean_angstrom": 2.63, "film_atoms": 12, "film_atoms_near_the_least": 12, "near_means_within_angstrom": 0.35}}, "in_the_top_angstrom_of_a_cell_of_the_bare_face": "2 Si and 1 Ti", "area_angstrom2": 94.9, "film_principal_strains": [-0.0088, -0.0396], "angle_as_laid_between_film_shortest_in_plane_bond_and_face_shortest_repeat_degrees": 37.4, "k_mesh": [3, 3, 1], "crystals": ["TiSi₂ is indexed in Cmcm, with a = 3.521 Å, b = 13.469 Å, c = 3.562 Å, as DFT relaxed it. It started from the Materials Project's entry mp-1077503, which PET-MAD relaxed first."], "structure_relaxed_by_PET_MAD": {"cell_angstrom": [[-7.852, -3.407, 0.0], [4.289, -10.221, 0.0], [0.0, 0.0, 28.571]], "elements": ["Ti", "Ti", "Ti", "Ti", "Si", "Si", "Si", "Si", "Si", "Si", "Si", "Si", "Ti", "Ti", "Ti", "Ti", "Si", "Si", "Si", "Si", "Si", "Si", "Si", "Si", "Ti", "Ti", "Ti", "Ti", "Si", "Si", "Si", "Si", "Si", "Si", "Si", "Si", "Ti", "Ti", "Ti", "Ti", "Si", "Si", "Si", "Si", "Si", "Si", "Si", "Si", "Ti", "Ti", "Ti", "Ti", "Si", "Si", "Si", "Si", "Si", "Si", "Si", "Si", "Ti", "Ti", "Ti", "Ti", "Si", "Si", "Si", "Si", "Si", "Si", "Si", "Si", "Ag", "Ag", "Ag", "Ag", "Ag", "Ag", "Ag", "Ag", "Ag", "Ag", "Ag", "Ag", "Ag", "Ag", "Ag", "Ag", "Ag", "Ag", "Ag", "Ag", "Ag", "Ag", "Ag", "Ag", "Ag", "Ag", "Ag", "Ag", "Ag", "Ag", "Ag", "Ag", "Ag", "Ag", "Ag", "Ag", "Ag", "Ag", "Ag", "Ag", "Ag", "Ag", "Ag", "Ag", "Ag", "Ag", "Ag", "Ag"], "positions_angstrom": [[-3.992, -9.877, 5.693], [-3.101, -6.47, 5.693], [-2.21, -3.063, 5.693], [2.969, -9.877, 5.693], [-0.735, -5.268, 5.5], [0.155, -1.861, 5.5], [-2.517, -12.082, 5.5], [-1.626, -8.675, 5.5], [-5.485, -7.667, 5.622], [-4.594, -4.26, 5.622], [0.585, -11.074, 5.622], [1.476, -7.667, 5.622], [0.416, -3.749, 7.372], [-6.545, -3.749, 7.372], [-1.366, -10.563, 7.372], [-0.475, -7.156, 7.372], [-2.975, -8.322, 7.392], [-2.084, -4.915, 7.392], [-1.193, -1.508, 7.392], [-3.866, -11.729, 7.392], [1.913, -5.961, 7.321], [-5.048, -5.961, 7.321], [-4.157, -2.554, 7.321], [1.022, -9.368, 7.321], [-4.014, -9.87, 9.174], [-3.123, -6.463, 9.174], [-2.233, -3.056, 9.174], [2.947, -9.87, 9.174], [-0.573, -5.31, 9.174], [0.318, -1.903, 9.174], [-2.354, -12.124, 9.174], [-1.464, -8.717, 9.174], [-5.489, -7.664, 9.174], [-4.599, -4.257, 9.174], [0.581, -11.071, 9.174], [1.472, -7.664, 9.174], [0.453, -3.757, 10.918], [-6.511, -3.76, 10.922], [-1.324, -10.578, 10.914], [-0.43, -7.163, 10.912], [-3.03, -8.312, 10.93], [-2.146, -4.89, 10.929], [-1.234, -1.504, 10.95], [-3.9, -11.717, 10.948], [1.94, -5.959, 10.943], [-5.038, -5.955, 10.942], [-4.134, -2.562, 10.953], [1.048, -9.38, 10.941], [-4.003, -9.86, 12.728], [-3.139, -6.461, 12.687], [-2.242, -3.062, 12.746], [2.958, -9.874, 12.731], [-0.612, -5.297, 12.672], [0.309, -1.91, 12.707], [-2.339, -12.126, 12.698], [-1.468, -8.713, 12.661], [-5.505, -7.645, 12.774], [-4.619, -4.257, 12.784], [0.578, -11.074, 12.764], [1.483, -7.669, 12.728], [0.347, -3.781, 14.406], [-6.571, -3.756, 14.42], [-1.361, -10.52, 14.379], [-0.454, -7.14, 14.328], [-2.828, -8.253, 14.561], [-2.049, -5.05, 14.567], [-1.082, -1.543, 14.618], [-3.71, -11.759, 14.595], [1.877, -5.959, 14.469], [-5.084, -5.962, 14.552], [-4.22, -2.529, 14.573], [1.021, -9.354, 14.514], [-1.967, -18.329, 16.769], [-3.192, -15.691, 16.757], [-4.666, -13.25, 16.513], [-2.146, -21.236, 16.525], [0.593, -17.117, 16.67], [-0.57, -14.528, 16.68], [-2.049, -12.06, 16.726], [0.416, -20.046, 16.323], [-4.646, -19.337, 16.804], [-5.85, -16.75, 16.41], [-7.294, -14.302, 16.639], [-4.797, -22.279, 16.607], [-2.974, -20.078, 18.943], [-4.039, -17.476, 18.845], [-5.224, -14.972, 18.807], [-6.586, -12.572, 18.832], [-0.308, -18.972, 18.904], [-1.391, -16.388, 18.855], [-2.586, -13.85, 18.864], [-4.013, -11.434, 18.754], [2.235, -17.752, 18.966], [1.196, -15.186, 18.824], [0.034, -12.684, 18.832], [-1.372, -10.272, 18.845], [-2.302, -18.248, 21.034], [-3.374, -15.693, 21.034], [-4.446, -13.138, 21.034], [-1.23, -20.803, 21.034], [0.315, -17.112, 21.034], [-0.757, -14.557, 21.034], [-1.829, -12.002, 21.034], [1.387, -19.668, 21.034], [-4.919, -19.384, 21.034], [-5.991, -16.828, 21.034], [-7.064, -14.273, 21.034], [-3.847, -21.939, 21.034], [-3.074, -20.093, 23.071], [-4.147, -17.538, 23.071], [-5.219, -14.983, 23.071], [-6.291, -12.428, 23.071], [-0.457, -18.958, 23.071], [-1.53, -16.403, 23.071], [-2.602, -13.847, 23.071], [-3.674, -11.292, 23.071], [2.16, -17.822, 23.071], [1.088, -15.267, 23.071], [0.016, -12.712, 23.071], [-1.057, -10.157, 23.071]]}, "structure_relaxed_by_DFT": {"cell_angstrom": [[-7.852, -3.407, 0.0], [4.289, -10.221, 0.0], [0.0, 0.0, 28.571]], "elements": ["Ti", "Ti", "Ti", "Ti", "Si", "Si", "Si", "Si", "Si", "Si", "Si", "Si", "Ti", "Ti", "Ti", "Ti", "Si", "Si", "Si", "Si", "Si", "Si", "Si", "Si", "Ti", "Ti", "Ti", "Ti", "Si", "Si", "Si", "Si", "Si", "Si", "Si", "Si", "Ti", "Ti", "Ti", "Ti", "Si", "Si", "Si", "Si", "Si", "Si", "Si", "Si", "Ti", "Ti", "Ti", "Ti", "Si", "Si", "Si", "Si", "Si", "Si", "Si", "Si", "Ti", "Ti", "Ti", "Ti", "Si", "Si", "Si", "Si", "Si", "Si", "Si", "Si", "Ag", "Ag", "Ag", "Ag", "Ag", "Ag", "Ag", "Ag", "Ag", "Ag", "Ag", "Ag", "Ag", "Ag", "Ag", "Ag", "Ag", "Ag", "Ag", "Ag", "Ag", "Ag", "Ag", "Ag", "Ag", "Ag", "Ag", "Ag", "Ag", "Ag", "Ag", "Ag", "Ag", "Ag", "Ag", "Ag", "Ag", "Ag", "Ag", "Ag", "Ag", "Ag", "Ag", "Ag", "Ag", "Ag", "Ag", "Ag"], "positions_angstrom": [[-3.992, -9.877, 5.693], [-3.101, -6.47, 5.693], [-2.21, -3.063, 5.693], [2.969, -9.877, 5.693], [-0.735, -5.268, 5.5], [0.155, -1.861, 5.5], [-2.517, -12.082, 5.5], [-1.626, -8.675, 5.5], [-5.485, -7.667, 5.622], [-4.594, -4.26, 5.622], [0.585, -11.074, 5.622], [1.476, -7.667, 5.622], [0.416, -3.749, 7.372], [-6.545, -3.749, 7.372], [-1.366, -10.563, 7.372], [-0.475, -7.156, 7.372], [-2.975, -8.322, 7.392], [-2.084, -4.915, 7.392], [-1.193, -1.508, 7.392], [-3.866, -11.729, 7.392], [1.913, -5.961, 7.321], [-5.048, -5.961, 7.321], [-4.157, -2.554, 7.321], [1.022, -9.368, 7.321], [-4.014, -9.87, 9.174], [-3.123, -6.463, 9.174], [-2.233, -3.056, 9.174], [2.947, -9.87, 9.174], [-0.573, -5.31, 9.174], [0.318, -1.903, 9.174], [-2.354, -12.124, 9.174], [-1.464, -8.717, 9.174], [-5.489, -7.664, 9.174], [-4.599, -4.257, 9.174], [0.581, -11.071, 9.174], [1.472, -7.664, 9.174], [0.448, -3.753, 10.951], [-6.514, -3.759, 10.947], [-1.327, -10.574, 10.943], [-0.439, -7.162, 10.945], [-3.01, -8.32, 10.945], [-2.119, -4.896, 10.944], [-1.22, -1.503, 10.963], [-3.889, -11.721, 10.962], [1.946, -5.964, 10.965], [-5.029, -5.958, 10.959], [-4.126, -2.562, 10.97], [1.055, -9.381, 10.965], [-3.987, -9.872, 12.776], [-3.119, -6.463, 12.726], [-2.221, -3.065, 12.79], [2.974, -9.88, 12.78], [-0.601, -5.294, 12.692], [0.305, -1.906, 12.72], [-2.334, -12.131, 12.698], [-1.478, -8.714, 12.684], [-5.479, -7.656, 12.799], [-4.593, -4.26, 12.808], [0.601, -11.083, 12.802], [1.498, -7.674, 12.776], [0.374, -3.772, 14.408], [-6.553, -3.754, 14.414], [-1.361, -10.541, 14.378], [-0.474, -7.144, 14.347], [-2.842, -8.261, 14.557], [-2.022, -5.011, 14.552], [-1.077, -1.544, 14.61], [-3.699, -11.785, 14.57], [1.853, -5.954, 14.491], [-5.086, -5.956, 14.552], [-4.218, -2.528, 14.589], [0.995, -9.35, 14.533], [-2.035, -18.307, 16.801], [-3.209, -15.655, 16.726], [-4.7, -13.218, 16.495], [-2.244, -21.221, 16.543], [0.536, -17.136, 16.678], [-0.595, -14.516, 16.689], [-2.074, -12.049, 16.704], [0.318, -20.062, 16.236], [-4.671, -19.356, 16.794], [-5.858, -16.754, 16.408], [-7.325, -14.302, 16.665], [-4.872, -22.329, 16.577], [-3.013, -20.083, 18.926], [-4.04, -17.467, 18.792], [-5.247, -14.988, 18.757], [-6.535, -12.556, 18.817], [-0.328, -18.969, 18.862], [-1.411, -16.372, 18.832], [-2.612, -13.844, 18.824], [-3.983, -11.403, 18.706], [2.218, -17.764, 18.919], [1.195, -15.194, 18.792], [0.014, -12.705, 18.814], [-1.323, -10.276, 18.825], [-2.299, -18.249, 20.965], [-3.371, -15.694, 20.965], [-4.444, -13.139, 20.965], [-1.227, -20.804, 20.965], [0.318, -17.114, 20.965], [-0.754, -14.558, 20.965], [-1.826, -12.003, 20.965], [1.39, -19.669, 20.965], [-4.916, -19.385, 20.965], [-5.988, -16.83, 20.965], [-7.061, -14.275, 20.965], [-3.844, -21.94, 20.965], [-3.072, -20.095, 23.002], [-4.144, -17.54, 23.002], [-5.216, -14.984, 23.002], [-6.288, -12.429, 23.002], [-0.454, -18.959, 23.002], [-1.527, -16.404, 23.002], [-2.599, -13.849, 23.002], [-3.671, -11.294, 23.002], [2.163, -17.824, 23.002], [1.09, -15.268, 23.002], [0.018, -12.713, 23.002], [-1.054, -10.158, 23.002]]}, "notes_on_the_results": {"warnings": ["The first layer's atoms have moved sideways against one another by 0.5 Å in rms, so that layer has turned or rearranged under the rest of the film, and the results are for that structure. In PET-MAD this placing takes 1.82 J/m² to part, against a median of 1.82 for all 16."]}, "run_times": ["search of a film's placings with PET-MAD (120 atoms): 96 s on 16 vCPUs (AMD EPYC).", "r²SCAN+rVV10 relaxation of a slab, 5 runs (48 to 120 atoms): 65 to 270 s each on 16 vCPUs (AMD EPYC)."]}